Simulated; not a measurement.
{"formula": "HfPdAgIn", "space_group": "F-43m", "property": "optical response and colour of a metal", "method": {"name": "r²SCAN", "program": "dft", "known_error": "In our tests on 21 metals, its reflectance near 633 nm missed the measured one by 4 percentage points in the median, but by 19 to 28 in copper, TiN and AuAl₂, and in an earlier test by 38 in VN."}, "notes": ["The spectrum is that of independent particles, without local fields or spin–orbit coupling. The free electrons' damping isn't calculated, but taken as 0.1 eV. The transitions between bands are smeared by 0.1 eV, and their lifetimes, which would smooth peaks and dips, are left out.", "A reflectance is a flat surface's at normal incidence, and the colour is that of its mirror reflection in daylight. They and ε are means over polarisations. The film is free-standing and has that mean ε, and the sunlight is AM1.5G. The sphere is far smaller than the wavelength, and a value for a range is a mean over photon energy. The dip is the lowest clear local minimum from 390 to 750 nm, and its place is only rough.", "r²SCAN puts the filled d bands of Ag too high, so any transitions from them begin too low, in a true metal by some tenths of an eV.", "The lowest plasmon is taken as the first energy at which ε₁ rises through zero with an ε₂ under 2, or under 5 if that zero is sharp. The strongest peak of energy loss can lie far higher. Over 8 eV ε₁ often grazes zero, so the plasmon can be many eV wide, and another zero could have counted. Its energy hasn't been tested against measurement."], "structure": {"cell": {"a": 6.625}, "sites": [["Hf", "4a", 0, 0, 0], ["Pd", "4c", 0.25, 0.25, 0.25], ["Ag", "4d", 0.75, 0.75, 0.75], ["In", "4b", 0.5, 0.5, 0.5]], "relaxed_in": "r²SCAN", "starting_structure": "a calculated one from the Alexandria database"}, "values": {"unscreened_plasma_energy_of_free_electrons_eV": 4.26, "lowest_plasmon_eV": 12.6, "interband_onset_eV": null, "reflectance_percent": {"450 nm": 37, "550 nm": 39, "633 nm": 52, "650 nm": 54}, "permittivity_at_633_nm": {"ε1": -2.8, "ε2": 13}, "dip_in_reflectance": {"wavelength_nm": 460, "reflectance_percent": 36}, "interband_ε2": {"0.5 eV": 19, "0.75 eV": 19, "1 eV": 23, "1.25 eV": 30, "1.5 eV": 25, "2 eV": 12, "3 eV": 11, "5 eV": 11}, "plasmonic_quality_−ε1/ε2_at_633_nm": 0.21, "colour_CIELAB": {"L*": 70, "a*": 7, "b*": 5, "C*": 9}, "sunlight_absorbed_by_an_opaque_piece_percent": 49, "daylight_through_a_10_nm_film_percent": 38, "absorption_of_a_small_sphere_in_water_um2_per_um3": {"400 to 700 nm": 16, "700 to 1350 nm": 5.2}, "mean_interband_ε2_from_800_to_2500_nm": 24}, "ground_state": {"method": "r²SCAN", "program": "dft", "energy_above_hull_meV_per_atom": 49, "magnetic_order": "none"}, "notes_on_the_results": {"notes": ["The mean ε₁ first rises through zero at 0.81 eV, but with an ε₂ of 21 that is too damped to count as a plasmon. The lowest zero that is sharp, or has little loss, is the plasmon at 12.60 eV.", "Up to 8 eV, the mean ε₂ of the transitions between bands has local peaks of 30 at 1.2 eV and 16 at 3.8 eV. It is already over 1 at 0.3 eV, the lowest energy that is looked at, so no onset is given. A clear window, in which it stays under 1 just above the plasmon, is looked for only where the plasmon lies under 5 eV.", "Between 0.5 and 5 eV, a small sphere of it in water absorbs with its most prominent peak at 2.12 eV, where its cross-section for each volume is 18 μm² per μm³ and ε is 0.45 + 11i. By 5 eV that cross-section has risen further, to 47. The sphere's plasmon needs ε₁ near −3.5 and a small ε₂."]}, "run_times": {"this_property": ["r²SCAN single point with independent-particle optics (4 atoms, 9×9×9 k-mesh, 71 bands, k·p interpolation between the k-points): 29 s on 4 vCPUs (AMD EPYC)."]}}